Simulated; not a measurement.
{"formula": "Li2PbGeS4", "space_group": "I-42m", "property": "relaxed structure and ground state", "method": {"name": "vdW-DF2", "program": "VASP 6.6.1", "in_general": "The crystal is relaxed with density functional theory in VASP, a plane-wave PAW code, using vdW-DF2, a nonlocal van der Waals functional, with spin. DFT starts from a learned potential's guess (PET-MAD or PET-OMat) where that lies near the starting structure, and from the starting structure too where the guess goes far. A few collinear magnetic orders are tried wherever a moment survives, and the relaxation keeps the starting symmetry unless such an order lowers it. All this is at 0 K, for perfectly ordered crystals, without zero-point energy, spin–orbit coupling or a Hubbard U. VASP gives the energies, forces and stresses, and our own optimiser moves the atoms and the cell, with the stress corrected for the finite cutoff.", "caveats": ["Spin–orbit coupling, which is left out, may narrow this gap. In our tests on 186 insulators with lead, pooled over methods from PBE and r²SCAN to hybrids and G₀W₀, it took 0.3 eV off the gap in the median, and up to 1.4."]}, "structure": {"cell": {"a": 6.571, "c": 8.518}, "sites": [["Li", "4d", 0, 0.5, 0.25], ["Pb", "2a", 0, 0, 0], ["Ge", "2b", 0, 0, 0.5], ["S", "8i", 0.2001, 0.2001, 0.3438]], "relaxed_in": "vdW-DF2", "starting_structure": "a measured one from the Crystallography Open Database", "before_relaxation": {"space_group": "I-42m", "cell": {"a": 6.522, "c": 7.76}, "sites": [["Li", "4d", 0, 0.5, 0.25], ["Pb", "2a", 0, 0, 0], ["Ge", "2b", 0, 0, 0.5], ["S", "8i", 0.197, 0.197, 0.3376]]}}, "values": {"volume_Å3_per_atom": 22.99, "density_g_per_cm3": 3.81, "formation_energy_eV_per_atom": -0.959, "band_gap_eV": 1.96, "least_direct_gap_eV": 2.16, "magnetic_order": "none"}, "measured": ["Measured at an unlisted temperature: a = 6.522 Å and c = 7.760 Å (Aitken et al., Chemistry of Materials, 2001; COD 4002652). The relaxed volume is 11.4% larger. In the measured cell, the relaxed fractional coordinates put every atom within 0.06 Å of its measured place."], "notes_on_the_results": {"notes": ["Relaxed Li₂PbGeS₄: space group I-42m, 8 atoms in the primitive cell, 22.99 Å³ per atom, 3.81 g/cm³", "Neighbours: Li has 4 S at 2.50 Å [LiS₄, with angles of 96 and 143°]. Pb has 8 S (4 at 3.09 and 4 at 3.47 Å). Ge has 4 S at 2.29 Å [GeS₄ tetrahedron]. S has 1 Ge at 2.29 Å, 2 Li at 2.50 Å and 2 Pb at 3.09 and 3.47 Å. The shortest Li–Pb distance is 3.92 Å and Li–Ge 3.92 Å.", "Formation energy: −0.959 eV per atom, from bcc Li (space group Im-3m), fcc Pb (space group Fm-3m), Ge (space group Fd-3m) and orthorhombic S₈ (space group Fddd).", "Magnetism: no moments survive from a start with parallel spins.", "Band gap (vdW-DF2): 1.96 eV, indirect, from the zone-boundary point k = (0.5, 0, 0.5) to a point near k = (0.31, 0.31, 0.5). The least direct gap is 2.16 eV, at a point near k = (0.66, 0, 0.21). Spin–orbit coupling, which is left out, may narrow this gap. In our tests on 186 insulators with lead, pooled over methods from PBE and r²SCAN to hybrids and G₀W₀, it took 0.3 eV off the gap in the median, and up to 1.4. Here k is in the reciprocal axes of the conventional cell."]}, "run_times": {"this_calculation": ["The learned potential PET-MAD, first guess at the structure, which DFT may not use (8 atoms): 10 s on 4 vCPUs (Intel Xeon).", "VASP, vdW-DF2 single point (8 atoms, 3×3×3 k-mesh, spin-polarised, light settings): 29 s on 16 vCPUs (AMD EPYC).", "The learned potential PET-OMat, finite-difference Hessian to precondition DFT's relaxation, 2 runs (8 atoms): 11 to 12 s each on 4 vCPUs (AMD EPYC).", "VASP, vdW-DF2 relaxation, 2 runs (8 atoms): 96 s (3×3×3 k-mesh, 5 steps) and 2.3 min (5×5×5 k-mesh, 4 steps) on 16 vCPUs.", "VASP, vdW-DF2 single point with band energies (8 atoms, 75 k-points, bands at 165 k-points): 2.5 min on 16 vCPUs (Intel Xeon).", "Together these used 1.9 vCPU-hours."]}}